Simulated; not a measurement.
{"formula": "VNi12Zn3", "space_group": "P4/mmm", "property": "relaxed structure and formation energy", "method": {"name": "r²SCAN", "program": "dft", "known_error": "On magnetic metals in our tests, it missed measured formation enthalpies by 0.08 eV per atom and volumes by 2% on average. Its competing phases and elements may have used any of our builds. Put on one zero, their energies agreed within 0.13 meV per atom in nine of ten, but about one magnetic run in fifty ended in another state."}, "notes": ["A learned potential took the relaxation's first steps, and DFT finished it. No distortion of lower symmetry was looked for, except any that an order of spins or orbitals brings, so the crystal may be unstable against one.", "The hull is built from a list of measured and predicted phases of these elements, in the same method. Most of those were relaxed by a learned potential and then loosely by DFT, which in a few left the potential's cell as it was.", "In our tests the cohesive energies of 22 transition metals missed by 0.4 eV per atom on average, and a compound carries its elements' errors in proportion.", "The states at the Fermi level are averaged over about 0.1 eV.", "A label such as Ni1 counts that element's sites, in the structure's order.", "The formation energy is relative to bcc V, ferromagnetic fcc Ni and hcp Zn.", "Our list of phases has no other structure of this formula, so none was compared.", "r²SCAN can give a metal moments that are too large, or that the real one lacks, and can choose the wrong order."], "structure": {"cell": {"a": 3.528, "c": 14.087}, "sites": [["V", "1a", 0, 0, 0], ["Ni", "1c", 0.5, 0.5, 0], ["Ni", "1d", 0.5, 0.5, 0.5], ["Ni", "2h", 0.5, 0.5, 0.2485], ["Ni", "4i", 0, 0.5, 0.1217], ["Ni", "4i", 0, 0.5, 0.3741], ["Zn", "1b", 0, 0, 0.5], ["Zn", "2g", 0, 0, 0.2495]], "relaxed_in": "r²SCAN", "before_relaxation": {"source": "a calculated one from the Alexandria database", "space_group": "P4/mmm", "cell": {"a": 3.568, "c": 14.301}, "sites": [["V", "1a", 0, 0, 0], ["Ni", "1c", 0.5, 0.5, 0], ["Ni", "1d", 0.5, 0.5, 0.5], ["Ni", "2h", 0.5, 0.5, 0.2485], ["Ni", "4i", 0, 0.5, 0.1211], ["Ni", "4i", 0, 0.5, 0.3742], ["Zn", "1b", 0, 0, 0.5], ["Zn", "2g", 0, 0, 0.2493]]}}, "values": {"formation_energy_eV_per_atom": -0.155, "energy_above_hull_meV_per_atom": 11, "cohesive_energy_eV_per_atom": 4.21, "band_gap_eV": 0.0, "states_at_fermi_level_per_eV_per_atom": 0.59, "unenhanced_sommerfeld_coefficient_mJ_per_K2_per_mol_of_atoms": 1.38, "density_g_per_cm3": 9.01, "volume_Å3_per_atom": 10.96, "magnetic_order": "ferrimagnetic", "kind_of_order_is_decided_in_this_method": true, "net_moment_μB_per_formula_unit": 3.77, "dimensions_of_bonding": 3, "is_polar": false, "nearest_neighbours_Å": {"Ni–Ni": 2.46, "V–Ni": 2.46, "Ni–Zn": 2.49}, "neighbours": {"V": "12 Ni (8 at 2.46 and 4 at 2.49 Å) [cuboctahedron]", "Ni1": "8 Ni at 2.46 Å and 4 V at 2.49 Å [cuboctahedron]", "Ni2, Ni3 and Ni5": "4 Zn at 2.49 to 2.50 Å and 8 Ni at 2.49 to 2.51 Å [cuboctahedron]", "Ni4": "2 V at 2.46 Å, 8 Ni (2 at 2.46, 4 at 2.49 and 2 at 2.51 Å) and 2 Zn at 2.52 Å [cuboctahedron]", "Zn1 and Zn2": "12 Ni at 2.49 to 2.52 Å [cuboctahedron]"}, "shortest_distances_of_other_pairs_Å": {"V–Zn": 3.51, "V–V": 3.53, "Zn–Zn": 3.53}, "lowest_mixture_of_other_formulas": [{"formula": "VNi6Zn", "space_group": "P4/mmm", "share_of_atoms": 0.5, "formation_energy_eV_per_atom": -0.205, "structure_is_from": "Alexandria"}, {"formula": "NiZn", "space_group": "P4/mmm", "share_of_atoms": 0.25, "formation_energy_eV_per_atom": -0.254, "structure_is_from": "the Materials Project"}, {"formula": "Ni", "share_of_atoms": 0.25}], "energy_above_that_mixture_meV_per_atom": 11}, "notes_on_the_results": {"notes": ["The relaxed crystal is itself among the listed phases, one from Alexandria."]}, "run_times": {"relaxation_and_ground_state": ["The learned potential PET-OMat, first guess at the structure, which DFT may not use (16 atoms): 7 s on 4 vCPUs (AMD EPYC).", "r²SCAN single point (16 atoms, 50 k-points, spin-polarised): 57 s on 4 vCPUs (AMD EPYC).", "r²SCAN single point, 15 runs (32 atoms, 100 k-points, spin-polarised, light settings): 2.1 to 14 min each on 16 vCPUs (AMD EPYC), summing to 2.2 h.", "r²SCAN relaxation (16 atoms, 256 k-points, spin-polarised, 5 steps): 16 s on 16 vCPUs (AMD EPYC).", "r²SCAN single point, 23 runs (16 atoms, light settings): from 8 s (196 k-points) to 70 s (196 k-points, spin-polarised) on 4 vCPUs (AMD EPYC), summing to 13 min.", "r²SCAN single point, 21 runs (spin-polarised): from 11 s (16 atoms, 196 k-points, light settings) to 2.3 min (32 atoms, 100 k-points, light settings) on 16 vCPUs (AMD EPYC), summing to 9.5 min.", "r²SCAN single point with band energies (16 atoms, 1,176 k-points, bands at 141 k-points, spin-polarised): 55 s on 16 vCPUs (AMD EPYC).", "Together these used 38 vCPU-hours."]}}